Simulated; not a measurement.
{"formula": "La2PdGa8", "space_group": "P4/mmm", "property": "electric field gradients and quadrupole couplings", "method": {"name": "r²SCAN", "program": "our DFT code", "known_error": "In our tests on 74 crystals, 83 quadrupole couplings of various elements lay typically 10% from the measured ones, and within 25% four times in five, though small ones can be far off."}, "notes": ["The gradients are for atoms at rest. Vzz is the tensor's principal value of largest size. A coupling is the size of eQVzz/h, for the isotope's tabulated quadrupole moment Q (Stone, IAEA, INDC(NDS)-0833, 2021). A site's number counts its element's sites in the structure's order.", "The gradient at Pd is what is left of large parts that cancel. In our repeats of gradients over 0.3 × 10²¹ V/m² that passed our other checks, our DFT code's and VASP's sizes differed by over a quarter at 3 of 36 sites of Pd and 12 of 55 of Pt."], "caution": "Some of these results are doubtful; see the notes after them.", "structure": {"cell": {"a": 4.438, "c": 11.509}, "sites": [["La", "2g", 0, 0, 0.3056], ["Pd", "1a", 0, 0, 0], ["Ga", "2e", 0, 0.5, 0.5], ["Ga", "2h", 0.5, 0.5, 0.2899], ["Ga", "4i", 0, 0.5, 0.1172]], "relaxed_in": "r²SCAN", "starting_structure": "a calculated one from the Open Quantum Materials Database"}, "values": {"sites": {"La": {"Vzz_1e21_V_per_m2": 0.29, "asymmetry": 0.0, "isotope": "139La", "quadrupole_coupling_size_MHz": 1.42, "highest_NQR_line_MHz": 0.305}, "Pd": {"Vzz_1e21_V_per_m2": -2.46, "asymmetry": 0.0, "isotope": "105Pd", "quadrupole_coupling_size_MHz": 39.3, "highest_NQR_line_MHz": 11.8}, "Ga1": {"Vzz_1e21_V_per_m2": 8.17, "asymmetry": 0.28, "Vzz_axis": "at right angles to c", "isotope": "69Ga", "quadrupole_coupling_size_MHz": 33.8, "highest_NQR_line_MHz": 17.1}, "Ga2": {"Vzz_1e21_V_per_m2": 5.14, "asymmetry": 0.0, "Vzz_axis": "along c", "isotope": "69Ga", "quadrupole_coupling_size_MHz": 21.3, "highest_NQR_line_MHz": 10.6}, "Ga3": {"Vzz_1e21_V_per_m2": 10.5, "asymmetry": 0.17, "Vzz_axis": "at right angles to c", "isotope": "69Ga", "quadrupole_coupling_size_MHz": 43.3, "highest_NQR_line_MHz": 21.8}}}, "ground_state": {"method": "r²SCAN", "program": "our DFT code", "energy_above_hull_meV_per_atom": 156, "magnetic_order": "none"}, "notes_on_the_results": {"notes": ["At Ga1, a coarser mesh of k-points changes the gradient by 9%.", "By Löwdin's projections, Ga1's p orbital along the axis of Vzz holds 0.48 electrons, and the two across it 0.66 each on average; Ga2's p orbital along the axis of Vzz holds 0.58 electrons, and the two across it 0.67 each on average; Ga3's p orbital along the axis of Vzz holds 0.50 electrons, and the two across it 0.72 each on average. These counts move charge from anions to cations, so they compare only between sites with like neighbours, and to about 0.03 electron. In our tests such counts followed large changes of a gradient, but not always those of about 10%.", "At La and Pd, a coarser mesh of k-points may change the gradient by up to a quarter, or by 0.04 × 10²¹ V/m² where it is small."]}, "run_times": {"this_property": ["Our DFT code, r²SCAN single point with electric field gradients (11 atoms, 784 k-points): 15 s on 16 vCPUs (Intel Xeon).", "Our DFT code, r²SCAN single point with electric field gradients (11 atoms, 384 k-points): 30 s on 4 vCPUs (Intel Xeon).", "Our DFT code, r²SCAN single point (11 atoms, 384 k-points): 41 s on 4 vCPUs (Intel Xeon).", "Together these used 8.7 vCPU-minutes."]}}